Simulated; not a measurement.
{"formula": "Ca3SiO", "space_group": "Pnma", "property": "point defect", "of": {"defect": "La on Ca's site", "site": ["Ca", "4c", -0.0016, 0.25, 0.035]}, "method": {"name": "r²SCAN supercell at one k-point, searched from several starting structures in PBEsol, corrected for its size, and set against HSE06's band edges", "program": "VASP 6.6.1, with our DFT code for the band edges and the permittivity, and pydefect 0.10.1 for the correction", "known_error": "Twenty donors' levels were 0.15 eV from measured ones on average, but the seven deeper than 0.1 eV were 0.4 off and the worst 1.4; formation energies were 0.5 eV off for Schottky and Frenkel pairs, nearly all in halides, and a like calculation of neutral oxygen vacancies was 0.8 eV off."}, "notes": ["O₂ is taken as no richer than at 1000 K and 1 bar, and all else is at 0 K.", "Only the nearest neighbours are listed, so longer bonds may be left out."], "caution": "Some of these results are doubtful; see the notes after them.", "values": {"host_band_gap_eV": 0.61, "stable_charges": [1, 0], "further_charges_may_be_stable": true, "transition_levels": [{"charges": "+1/0", "above_valence_band_eV": 0.61, "below_conduction_band_eV": 0.0, "kind": "shallow donor"}], "formation_energy_with_fermi_level_at_valence_band_top_eV": {"+1": 0.14, "0": 0.75}, "formation_energy_with_fermi_level_in_mid_gap_eV": 0.44, "growth_for_these_energies": {"favours_the_defect": "most", "chemical_potentials_from_elements_at_0_K_eV": {"La": -0.12, "Ca": 0.0}, "in_equilibrium_with": ["elemental Ca", "solid CaO from the Materials Project", "solid CaLa₂Si₂ (structure by analogy)"]}}, "structure": {"cell": {"a": 6.638, "b": 9.396, "c": 6.656}, "sites": [["Ca", "4c", -0.0016, 0.25, 0.035], ["Ca", "8d", 0.2366, 0.5177, 0.2634], ["Si", "4c", 0.0055, 0.25, 0.5009], ["O", "4a", 0, 0, 0]], "relaxed_in": "r²SCAN", "starting_structure": "a measured one from the Crystallography Open Database"}, "ground_state": {"method": "r²SCAN", "program": "our DFT code", "energy_above_hull_meV_per_atom": 0, "magnetic_order": "none"}, "notes_on_the_results": {"notes": ["Charges from +1 to −1 were calculated, in a supercell of 80 atoms whose images lie 13.3 Å apart. There, at one mean-value k-point, away from Γ, VASP relaxed ten defect structures with PBEsol, and then, with r²SCAN, the best at each charge that the defect held. A relaxation stops, often at its first step in the second functional, once it is predicted to gain under 4 meV more in the first or 8 meV in the second, and that gain is counted. One that runs out of steps may have up to 50 meV left. The size correction (after Kumagai and Oba) uses a static permittivity of 28 to 32 by axis, from our DFT code's perturbation theory with r²SCAN. That functional gives this crystal a direct gap of only 0.33 eV, so the permittivity is a rough one, from a coarse k-mesh that avoids the points of high symmetry. Of two sites it is on the one that is lowest at a charge of +1, by 0.03 eV in PBEsol. Its other charges were started only there, and on another site its levels may differ.", "Aligned by the mean electrostatic potential, HSE06's valence-band top lies 0.17 eV below r²SCAN's, and its conduction-band bottom 0.11 eV above r²SCAN's, whose gap is 0.33 eV with the supercell's settings. Unless it is said below, a deep level stays put while those edges move, so its depth changes by that edge's shift.", "The level (+1/0) is shallow: no deeper state of its electron was found by a search that began in PBEsol, and a hydrogen-like model with a calculated band mass of 0.18 free-electron masses binds it by under 0.01 eV.", "At a charge of +1, it has 2 O at 2.41 Å and 3 Si at 3.08 to 3.31 Å, where Ca had 2 O at 2.36 Å and 3 Si at 3.10 to 3.37 Å.", "Where La has a partly filled d or f shell, its levels are less sure, since r²SCAN misplaces such a shell. At a charge of −1 the extra electrons spread widely from each of the search's usual starting structures that settled in PBEsol, whose conduction band lies too low. So three distorted starting structures were relaxed again at a k-point where that band lies 0.40 eV higher. None gave a settled structure with those electrons localised in the gap. A DX centre isn't ruled out.", "The remaining notes are on the crystal's structure and ground state.", "In r²SCAN, a gap as narrow as this crystal's is often half the real one, or less."]}, "run_times": {"this_property": ["Our DFT code, r²SCAN single point (20 atoms, 24 k-points): 11 s on 4 vCPUs (AMD EPYC).", "Our DFT code, HSE06 single point (20 atoms, 32 k-points): 1.8 min on 16 vCPUs (AMD EPYC).", "Our DFT code, r²SCAN single point with band energies (20 atoms, 54 k-points, bands at 4 k-points): 20 s on 4 vCPUs (AMD EPYC).", "Our DFT code, r²SCAN DFPT permittivity and Born charges with their ground state (20 atoms, 24 k-points): 2.4 min on 16 vCPUs (AMD EPYC).", "Our DFT code, r²SCAN DFPT Γ-point phonons with their ground state (20 atoms, 24 k-points): 23 min on 16 vCPUs (AMD EPYC).", "pydefect, finite-size charge corrections, 10 runs: 2 to 4 s each on 4 vCPUs, summing to 26 s.", "Its runs, timed or not, include those on the perfect crystal, and any on an element, but not those behind its hull of competing phases."]}}